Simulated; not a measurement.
{"formula": "Ba4BiSbO", "space_group": "I4mm", "property": "spin–orbit splittings at the band edges", "method": {"name": "r²SCAN with spin–orbit coupling", "program": "dft", "known_error": "In our tests on 11 semiconductors with no atom heavier than tellurium, r²SCAN's split-off energies were typically 5% under the measured ones (in Carrier and Wei, arXiv:cond-mat/0403409), while its gaps are usually too narrow, and its spin splittings have had only one test against measurement (Sakano et al., arXiv:1205.3005)."}, "notes": ["The bands, and so the gap, were made self-consistent with spin–orbit coupling, with no atom moved.", "Coordinates of k are in the reciprocal axes of the conventional cell.", "The remaining notes are on the crystal's structure and ground state.", "The ground state's two gaps alone don't show whether spin–orbit coupling has inverted the bands.", "Without spin–orbit coupling, the gap in r²SCAN+rVV10 of a compound of Pb, Bi or Po can be far wider than the real one, as it is in PbTe and Bi₂Te₃.", "With spin–orbit coupling a gap in r²SCAN+rVV10 is usually too narrow, unless the bands are inverted, so it needn't be nearer the real one than the gap without."], "caution": "Some of these results are doubtful; see the notes after them.", "values": {"r²SCAN_gap_without_the_coupling_eV": 0.92, "r²SCAN_gap_with_the_coupling_eV": 0.55, "valence_top_at": "zone-boundary point k = (0, 0, 1)", "conduction_bottom_at": "zone-boundary point k = (0, 0, 1)", "valence_spin_splitting_meV": 0, "valence_spin_splitting_coefficient_α_eV_Å": "under 0.05", "conduction_spin_splitting_meV": 0, "conduction_spin_splitting_coefficient_α_eV_Å": "under 0.05"}, "structure": {"cell": {"a": 5.237, "c": 18.7}, "sites": [["Ba", "2a", 0, 0, 0], ["Ba", "2a", 0, 0, 0.3462], ["Ba", "4b", 0, 0.5, 0.1625], ["Bi", "2a", 0, 0, 0.8028], ["Sb", "2a", 0, 0, 0.5291], ["O", "2a", 0, 0, 0.1426]], "relaxed_in": "r²SCAN+rVV10", "starting_structure": "a calculated one from the Open Quantum Materials Database"}, "ground_state": {"method": "r²SCAN+rVV10", "program": "dft", "energy_above_hull_meV_per_atom": 0, "magnetic_order": "none"}, "notes_on_the_results": {"notes": ["In so narrow a gap the coupling may have inverted the bands, which this calculation doesn't check.", "Without the coupling, neither edge is a threefold level that lies clear of the other bands, so no split-off energy is given.", "Spins at the valence edge: the band's two branches lie within 1 meV of each other. Near the zone-boundary point k = (0, 0, 1) they have no splitting that is linear in k, or one with a coefficient under 0.05 eV Å.", "Spins at the conduction edge: the band's two branches lie within 1 meV of each other. Near the zone-boundary point k = (0, 0, 1) they have no splitting that is linear in k, or one with a coefficient under 0.05 eV Å. The fit gives about 0.036, which is too small to be resolved here.", "The remaining notes are on the crystal's structure and ground state.", "The crystal's relaxation moved far from the starting structure."]}, "run_times": {"this_property": ["r²SCAN single point, 2 runs (7 atoms): 9 s (36 k-points) and 13 s (147 k-points) on 4 vCPUs (AMD EPYC).", "r²SCAN single point with band energies, 2 runs (7 atoms, 36 k-points): 12 s (bands at 10 k-points) and 21 s (bands at 50 k-points) on 4 vCPUs (AMD EPYC).", "r²SCAN+SOC single point with band energies (7 atoms, 36 k-points, with a search for the band edges over many further k-points): 31 s on 16 vCPUs (AMD EPYC).", "Together these used 12 vCPU-minutes."]}}